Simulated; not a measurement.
{"formula": "Pb3O4", "space_group": "P4_2/mbc", "property": "self-trapping of a carrier as a small polaron", "of": {"carrier": "hole"}, "method": {"name": "r²SCAN supercell at one k-point, searched from several distortions in PBEsol, with the carrier's self-interaction avoided by taking its energy from an orbital of the distorted, neutral cell and its forces from a run with a twentieth of it", "program": "VASP 6.6.1, with our DFT code for the permittivities", "known_error": "In 34 cases in oxides and halides, of which only three were free holes, it agreed with measurement on whether a carrier traps itself."}, "notes": ["A starting distortion around a single atom was calculated for Pb and O.", "The values leave out spin–orbit coupling.", "The remaining notes are on the crystal's structure and ground state.", "The gap in r²SCAN is typically 20 to 30% too narrow, by our tests."], "values": {"trapping_energy_eV": 0.0}, "structure": {"cell": {"a": 8.902, "c": 6.631}, "sites": [["Pb", "4d", 0, 0.5, 0.25], ["Pb", "8h", 0.1453, 0.1641, 0], ["O", "8g", 0.3289, 0.8289, 0.25], ["O", "8h", 0.0945, 0.6342, 0]], "relaxed_in": "r²SCAN", "starting_structure": "a measured one from the Crystallography Open Database"}, "ground_state": {"method": "r²SCAN", "program": "our DFT code", "energy_above_hull_meV_per_atom": 0, "magnetic_order": "none"}, "notes_on_the_results": {"notes": ["The supercell has 56 atoms, and its images lie 11.1 Å apart. In that cell, at one mean-value k-point, away from Γ, VASP relaxed four starting distortions with PBEsol, in which none bound the hole, and then the likeliest of them with r²SCAN. In r²SCAN, at that k-point, the undistorted cell's highest filled orbital is 62% on O and 38% on Pb, counting only what lies within spheres about the atoms.", "No self-trapped hole was found. From the likeliest starting structure it spread too far to count as localised in both functionals, even when the forces that it exerts on the atoms were artificially increased. So the trapping energy is given as 0. A large polaron, wider than the cell, isn't ruled out."]}, "run_times": {"this_property": ["Our DFT code, r²SCAN single point (28 atoms, 16 k-points): 15 s on 4 vCPUs (Intel Xeon 6975P-C).", "Our DFT code, r²SCAN DFPT Γ-point phonons, permittivity and Born charges with their ground state (28 atoms, 36 k-points, further k-points of its own for the field's response): 6.3 min on 4 vCPUs (Intel Xeon 6975P-C).", "pydefect, finite-size charge corrections, 3 runs: 2 to 3 s each on 4 vCPUs (AMD EPYC), summing to 7 s."]}}